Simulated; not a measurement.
{"formula": "Zn2Al7", "space_group": "P-31m", "property": "Bader charges", "method": {"name": "r²SCAN, with Bader's analysis of the density", "program": "our DFT code", "known_error": "In our tests on over 100 crystals, our DFT code's and VASP's mean charges of an element differed by 0.01 e in the median, and by about 0.3 e at most, in perchlorates, where our DFT code's match a calculation with all the electrons."}, "notes": ["Sites are numbered by element in the order of the structure's list, and are given only where an element's atoms differ by 0.05 e or more.", "A Bader charge is not an oxidation state: in a salt it's usually smaller, and in an alloy it also counts how the atoms share the space.", "Our own script averages the atoms' charges, and gives any maximum of the density on a bond between two like atoms of a non-metal or metalloid to those atoms.", "Electrons between the atoms, as in an electride, count as an atom's unless the density has a maximum there."], "structure": {"cell": {"a": 4.885, "c": 6.838}, "sites": [["Zn", "2c", "1/3", "2/3", 0], ["Al", "1a", 0, 0, 0], ["Al", "6k", 0.3347, 0, 0.3321]], "relaxed_in": "r²SCAN", "starting_structure": "a calculated one from the Alexandria database"}, "values": {"mean_charges_e": {"Zn": -0.46, "Al": 0.13}, "charges_of_unlike_sites_e": {"Al1": 0.19, "Al2": 0.12}, "mean_basin_volumes_Å3": {"Zn": 16.8, "Al": 15.4}}, "ground_state": {"method": "r²SCAN", "program": "our DFT code", "energy_above_hull_meV_per_atom": 27, "magnetic_order": "none"}, "run_times": {"this_property": ["Our DFT code, r²SCAN single point with Bader charges (9 atoms, 700 k-points): 14 s on 4 vCPUs (AMD EPYC)."]}}